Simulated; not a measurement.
{"formula": "GeIrSe", "space_group": "P2_1", "property": "point defect", "of": {"defect": "Sb on Se's site", "site": ["Se", "2a", 0.1539, 0.7529, 0.6243]}, "method": {"name": "r²SCAN supercell at one k-point, searched from several starting structures in PBEsol, corrected for its size, and set against HSE06's band edges", "program": "VASP 6.6.1, with our DFT code for the band edges and the permittivity, and pydefect 0.10.1 for the correction", "known_error": "Twenty-four acceptors' levels were 0.26 eV from measured ones on average, and mostly too deep; formation energies were 0.5 eV off for Schottky and Frenkel pairs, nearly all in halides, and a like calculation of neutral oxygen vacancies was 0.8 eV off."}, "notes": ["Charges from +1 to −1 were calculated, in a supercell of 72 atoms whose images lie 11.5 Å apart. There, at one mean-value k-point, away from Γ, VASP relaxed nine defect structures with PBEsol, and then, with r²SCAN, the best at each charge that the defect held. A relaxation stops, often at its first step in the second functional, once it is predicted to gain under 4 meV more in the first or 8 meV in the second, and that gain is counted. One that runs out of steps may have up to 50 meV left. The size correction (after Kumagai and Oba) uses a static permittivity of 24 to 25 by axis. Of two sites it is on the one that is lowest at a charge of −1, by 0.51 eV in PBEsol. Its other charges were started only there, and on another site its levels may differ.", "This method can miss carriers that trap themselves on low-spin Co in its oxides, so it may miss one on Ir here, and a shallow level may in truth be deep.", "Only the nearest neighbours are listed, so longer bonds may be left out.", "The remaining notes are on the crystal's structure and ground state.", "With spin–orbit coupling a gap in r²SCAN is usually too narrow, so it needn't be nearer the real one than the gap without."], "structure": {"cell": {"a": 6.167, "b": 6.13, "c": 6.267, "beta": 113.92}, "sites": [["Ge", "2a", 0.1481, 0, 0.1285], ["Ge", "2a", 0.345, 0.494, 0.4279], ["Ir", "2a", 0.2708, 0.139, 0.5432], ["Ir", "2a", 0.2771, 0.64, 0.0442], ["Se", "2a", 0.1539, 0.7529, 0.6243], ["Se", "2a", 0.3368, 0.2591, 0.9382]], "relaxed_in": "r²SCAN", "starting_structure": "a calculated one from the Alexandria database"}, "values": {"host_band_gap_eV": 1.35, "stable_charges": [0, -1], "transition_levels": [{"charges": "0/-1", "above_valence_band_eV": 0.01, "below_conduction_band_eV": 1.34, "kind": "shallow acceptor"}], "formation_energy_with_fermi_level_at_valence_band_top_eV": {"0": 1.43, "-1": 1.44}, "formation_energy_with_fermi_level_in_mid_gap_eV": 0.76, "growth_for_these_energies": {"favours_the_defect": "most", "chemical_potentials_from_elements_at_0_K_eV": {"Sb": -0.91, "Se": -0.72}, "in_equilibrium_with": ["elemental Ir", "solid Ge₃Ir₂Se₃ from the Materials Project", "solid IrGe from the Materials Project", "solid IrSbSe from the Materials Project"]}}, "ground_state": {"method": "r²SCAN", "program": "our DFT code", "energy_above_hull_meV_per_atom": 43, "magnetic_order": "none"}, "notes_on_the_results": {"notes": ["Aligned by the mean electrostatic potential, HSE06's valence-band top lies 0.24 eV below r²SCAN's, and its conduction-band bottom 0.16 eV above r²SCAN's, whose gap is 0.96 eV with the supercell's settings. These values leave out spin–orbit coupling, which narrows the ground state's gap by 0.14 eV. Unless it is said below, a deep level stays put while those edges move, so its depth changes by that edge's shift.", "The level (0/−1) is shallow: no deeper state of its hole was found by a search that began in PBEsol, and a hydrogen-like model with a calculated band mass of 0.63 free-electron masses binds it by roughly 0.015 eV.", "At a charge of −1, it has 3 Ir at 2.59 to 2.63 Å and 1 Ge at 2.60 Å, where Se had 3 Ir at 2.49 to 2.58 Å and 1 Ge at 2.57 Å.", "These energies put the crystal 2 meV per atom above its competing phases of other formulas, which is within the functional's error, so it is taken as level with them, which narrows the chemical potentials' range or fixes them.", "The remaining notes are on the crystal's structure and ground state.", "The crystal lies 43 meV per atom above another structure of this formula, one built by analogy with a form of IrGeAs, in space group P2_1/c.", "At its size, the gap in r²SCAN is typically 20 to 40% too narrow, by our tests, and can be under half the real one."]}, "run_times": {"this_property": ["Our DFT code, r²SCAN single point (12 atoms, 48 k-points): 11 s on 4 vCPUs (AMD EPYC).", "Our DFT code, HSE06 single point with band energies (12 atoms, 72 k-points, bands at 7 k-points): 3.8 min on 16 vCPUs (AMD EPYC).", "Our DFT code, r²SCAN single point with band energies (12 atoms, 96 k-points, bands at 4 k-points): 20 s on 4 vCPUs (AMD EPYC).", "Our DFT code, r²SCAN DFPT Γ-point phonons, permittivity and Born charges with their ground state (12 atoms, 5×5×5 k-mesh, further k-points of its own for the field's response): 2.1 min on 16 vCPUs (AMD EPYC).", "pydefect, finite-size charge corrections, 8 runs: 2 to 4 s each on 4 vCPUs (AMD EPYC), summing to 22 s.", "Its runs, timed or not, include those on the perfect crystal, and any on an element, but not those behind its hull of competing phases."]}}